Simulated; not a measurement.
{"reaction": "SiF3(NMe2) → SiHF3 + MeN=CH2", "what": "β-Hydride elimination from NMe2 in (dimethylamino)trifluorosilane, in the gas", "ligands": {"NMe2": "dimethylamido"}, "about": "Each species is calculated as one uncharged molecule in vacuum, in its lowest form found, whatever its form in a real solid, liquid or vapour. Molecules are chosen to fill series, and some have never been made.", "series": ["β-Hydride elimination from X in SiF3X, in the gas", "β-Hydride elimination from NMe2 in Si(NMe2)Z3, in the gas"], "method": {"program": "The DFT code, in Gaussian basis sets, with all electrons and scalar relativity (X2C).", "structures": "Shapes, conformers and spins were searched with the learned potential OrbMol-v2. The lowest few of each spin were then relaxed in PBE0-D3(BJ), which also gave the harmonic vibrations. That used x2c-TZVPPall on C and H, and the energies' basis on other atoms.", "energies": "Single points on those structures, each with a search for lower electronic states, in x2c-TZVPPall (quadruple zeta from K on) with added diffuse functions, and with no counterpoise correction. Open shells are unrestricted, and so is a singlet where that lowers it. Each species has the spin that is lowest in ωB97M-V, which is the main method. ωB97M(2) is a double hybrid.", "CCSD(T)": "On restricted Hartree–Fock orbitals, in x2c-TZVPPall, plus MP2's change on going to x2c-QZVPPall with added diffuse functions. Hf to Hg instead have cc-pwCVTZ-PP and cc-pwCVQZ-PP, with core potentials. The valence is correlated, with any shells just under it, and the rest is frozen. It isn't extrapolated to a complete basis.", "thermal_terms": "An ideal gas at 1 bar, of rigid rotors with PBE0-D3(BJ)'s unscaled harmonic vibrations. The entropy of modes under about 100 cm⁻¹ is damped by Grimme's formula. Only one conformer counts, so entropies and free energies of floppy molecules are rough. All the methods share these terms, and the spin–orbit shift.", "charges_and_bond_orders": "Intrinsic charges and spin populations come from the DFT code's own form of intrinsic atomic orbitals, and bond orders are Wiberg–Mayer indices in similar orbitals.", "spin_orbit_coupling": "Only degenerate radicals' first-order lowering is counted, from their PBE0 orbitals, or for a free atom from the DFT code's built-in PBE atom."}, "check_against_measurements": "This kind of step is unchecked, as the check had no such case. On 16 measured enthalpies of reductive elimination (of H2, CH4, SiH4 or a halogen, mostly from groups 13 and 14), ωB97M-V is off by a mean of 11 kJ/mol (3.7%), and passes the marks that were set beforehand.", "check_of_the_search": "Of 139 random reactions that were searched again, with 2.5 times the effort and other random starts, 0 of 263 species and 2 of 32 saddles came out over 4 kJ/mol lower. The largest fall in a barrier was 41 kJ/mol (13%). The reaction enthalpies moved by a mean of 0.1 kJ/mol (0.04%). That leaves out 1 whose repeat hadn't ended.", "products_less_reactants": {"enthalpy_at_298_K_kJ_per_mol": {"ωB97M-V": 170.6, "PBE0-D3(BJ)": 178.3, "r²SCAN-D4": 172.7, "ωB97M(2)": 167.7, "CCSD(T)": 164.2}, "agreement": "The 5 values agree on its sign. They span 14 kJ/mol, or 8% of ωB97M-V's.", "its_parts_kJ_per_mol": {"ωB97M-V electronic energy": 187.0, "spin–orbit shift": 0.0, "PBE0-D3(BJ) zero-point energy": -17.1, "heating to 298 K": 0.7}, "PBE0-D3(BJ)_entropy_at_298_K_J_per_mol_K": 165, "ωB97M-V_Gibbs_energy_at_1_bar_kJ_per_mol": {"298 K": 122, "500 K": 87, "700 K": 53}, "D3(BJ)_dispersion's_part_of_PBE0's_value_kJ_per_mol": 10.1}, "barrier": {"path": "One step, in the reactant's spin, in which a hydrogen moves from the ligand's β carbon to the centre, through a four-membered ring. No other mechanism was searched, and one may be faster.", "search": "It's the lowest found in 16 tries with the learned potential OrbMol-v2, refined in PBE0-D3(BJ). Only the potential's own saddle, which lies close by, was followed downhill to both sides.", "check_against_measurements": "This reaction counts as unchecked, as the check had too few cases like it. A check on 9 measured activation energies (of β-hydride elimination from alkyls of B, Al and Ga, and of the decay of SiH4, Si2H6 and GeH4) missed its marks, as only 5 gave a saddle in PBE0. With ωB97M-V added for such saddles, 9 of the same cases give one, and ωB97M-V is off by a mean of 10 kJ/mol (6.3%), and most on Si2H6, whose saddle lies under its products. Its changes between like molecules are 83% off, and too few are clear for a verdict.", "from_the_separate_reactants_to_the_saddle_without_tunnelling": {"enthalpy_at_298_K_kJ_per_mol": {"ωB97M-V": 326.1, "PBE0-D3(BJ)": 320.3, "r²SCAN-D4": 311.2, "ωB97M(2)": 332.0, "CCSD(T)": 335.3}, "agreement": "The 5 values agree on its sign. They span 24 kJ/mol, or 7% of ωB97M-V's.", "its_parts_kJ_per_mol": {"ωB97M-V electronic energy": 341.4, "spin–orbit shift": 0.0, "PBE0-D3(BJ) zero-point energy": -14.3, "heating to 298 K": -1.0}, "PBE0-D3(BJ)_entropy_at_298_K_J_per_mol_K": 7, "ωB97M-V_Gibbs_energy_at_1_bar_kJ_per_mol": {"298 K": 324, "500 K": 324, "700 K": 323}, "D3(BJ)_dispersion's_part_of_PBE0's_value_kJ_per_mol": -0.8}, "saddle_in_PBE0-D3(BJ)": {"imaginary_wavenumber_cm⁻¹": 871, "breaking": [{"bond": "C–H", "length_Å": 1.828, "order": 0.26}, {"bond": "Si–N", "length_Å": 1.813, "order": 0.59}], "forming": [{"bond": "Si–H", "length_Å": 1.658, "order": 0.48}], "moving_hydrogen's_intrinsic_charge_e": -0.23, "centre's_intrinsic_charge_e": 1.82, "atoms_Å": "Si 0.000 0.000 0.000; F -1.402 0.664 -0.389; F -0.510 -0.659 1.390; F 0.538 -1.366 -0.638; C 2.267 0.322 1.772; N 1.366 0.889 0.795; C 1.780 1.639 -0.201; H 3.299 0.581 1.522; H 2.042 0.722 2.762; H 2.156 -0.761 1.812; H 0.657 0.741 -1.330; H 1.155 2.406 -0.633; H 2.853 1.730 -0.400"}}, "rates": {"method": "Transition-state theory for this one path, with no tunnelling or recrossing. It's capped where the step or its reverse would outrun the collisions of hard spheres 5 Å across. It's the forward rate alone, in the high-pressure limit, so a small molecule at a reactor's pressure can be far slower, and a surface far faster. The rates aren't checked against measurements, and an error of 10 kJ/mol changes one 8-fold at 300 °C. The methods share their entropies, whose error can be tenfold too, and isn't in the spread.", "200 °C": {"log10_of_the_rate_per_s": {"ωB97M-V": -22.7, "PBE0-D3(BJ)": -22.1, "r²SCAN-D4": -21.1, "ωB97M(2)": -23.4, "CCSD(T)": -23.8}, "spread_across_methods_in_powers_of_ten": 2.7, "in_ωB97M-V": {"set_by": "the saddle", "ΔH_kJ_per_mol": 326, "log10_of_the_prefactor_of_exp(−ΔH/RT)_per_s": 13.2}}, "300 °C": {"log10_of_the_rate_per_s": {"ωB97M-V": -16.4, "PBE0-D3(BJ)": -15.9, "r²SCAN-D4": -15.0, "ωB97M(2)": -16.9, "CCSD(T)": -17.2}, "spread_across_methods_in_powers_of_ten": 2.2, "in_ωB97M-V": {"set_by": "the saddle", "ΔH_kJ_per_mol": 325, "log10_of_the_prefactor_of_exp(−ΔH/RT)_per_s": 13.2}}, "400 °C": {"log10_of_the_rate_per_s": {"ωB97M-V": -12.0, "PBE0-D3(BJ)": -11.5, "r²SCAN-D4": -10.8, "ωB97M(2)": -12.4, "CCSD(T)": -12.7}, "spread_across_methods_in_powers_of_ten": 1.9, "in_ωB97M-V": {"set_by": "the saddle", "ΔH_kJ_per_mol": 325, "log10_of_the_prefactor_of_exp(−ΔH/RT)_per_s": 13.3}}}, "species": [{"species": "SiF3(NMe2)", "name": "(dimethylamino)trifluorosilane", "formula": "C2H6F3NSi", "spin": "singlet", "starts_relaxed": {"by the learned potential": 16, "by DFT, until clearly higher": 1}, "in_PBE0-D3(BJ)": {"bonds_to_the_centre": [{"ligand": "F", "count": 3, "distances_Å": {"Si–F": 1.576}, "bond_order": 0.68, "relaxed_force_constant_N_per_m": 573, "ligand's_intrinsic_charge_e": -0.55}, {"ligand": "NMe2", "count": 1, "distances_Å": {"Si–N": 1.671}, "bond_order": 0.89, "relaxed_force_constant_N_per_m": 526, "ligand's_intrinsic_charge_e": -0.33}], "angles_degrees": {"F–Si–F": [105, 110], "F–Si–N": [110, 116]}, "centre's_charge_e": {"intrinsic": 1.99, "Bader": 3.29}, "dipole_moment_D": 2.89, "highest_filled_level_eV": -7.3, "orbital_gap_eV": 6.99, "zero_point_energy_kJ_per_mol": 243.2, "entropy_at_298_K_J_per_mol_K": 374, "strongest_harmonic_infrared_bands_[cm⁻¹,km/mol]": [[882, 135], [953, 188], [985, 179], [1054, 170], [3012, 116]], "atoms_Å": "Si 0.000 0.000 0.000; F -1.143 0.757 -0.778; F -0.592 -0.678 1.294; F 0.426 -1.197 -0.942; C 2.130 0.813 1.509; N 1.216 1.068 0.416; C 1.607 2.167 -0.440; H 3.129 0.547 1.146; H 2.223 1.703 2.140; H 1.766 -0.002 2.135; H 0.866 2.332 -1.222; H 1.688 3.091 0.143; H 2.576 1.982 -0.918"}}, {"species": "SiHF3", "name": "trifluorosilane", "formula": "HF3Si", "spin": "singlet", "starts_relaxed": {"by the learned potential": 16, "by DFT, until clearly higher": 3}, "in_PBE0-D3(BJ)": {"bonds_to_the_centre": [{"ligand": "H", "count": 1, "distances_Å": {"Si–H": 1.46}, "bond_order": 0.88, "relaxed_force_constant_N_per_m": 318, "ligand's_intrinsic_charge_e": -0.18}, {"ligand": "F", "count": 3, "distances_Å": {"Si–F": 1.573}, "bond_order": 0.69, "relaxed_force_constant_N_per_m": 591, "ligand's_intrinsic_charge_e": -0.55}], "angles_degrees": {"F–Si–F": [108], "F–Si–H": [111]}, "centre's_charge_e": {"intrinsic": 1.83, "Bader": 3.2}, "dipole_moment_D": 1.34, "highest_filled_level_eV": -11.26, "orbital_gap_eV": 11.25, "zero_point_energy_kJ_per_mol": 47.0, "entropy_at_298_K_J_per_mol_K": 278, "strongest_harmonic_infrared_bands_[cm⁻¹,km/mol]": [[414, 66], [828, 40], [849, 79], [992, 492], [2356, 57]], "atoms_Å": "Si 0.000 0.000 0.000; H 1.068 -0.788 -0.609; F 0.428 1.508 0.130; F -0.339 -0.542 1.437; F -1.306 -0.068 -0.873"}}, {"species": "MeN=CH2", "name": "N-methylmethanimine", "formula": "C2H5N", "smiles": "C=NC", "spin": "singlet"}], "run_times": ["search over shapes, conformers and spins, with the learned potential OrbMol-v2, 3 runs (5 to 13 atoms): 10 to 23 s each on 4 vCPUs (AMD EPYC).", "PBE0-D3(BJ) relaxations and vibrations, in the DFT code, 3 runs (5 to 13 atoms): 34 to 118 s each on 4 vCPUs (AMD EPYC).", "single points in four functionals, with PBE0's charges and bond orders, in the DFT code, 4 runs (5 to 13 atoms): 15 to 85 s each on 4 vCPUs (AMD EPYC).", "CCSD(T) in a triple-zeta basis, and MP2 in a quadruple-zeta one, in the DFT code, 2 runs (13 atoms): 88 to 91 s each on 16 vCPUs (AMD EPYC).", "CCSD(T) in a triple-zeta basis, and MP2 in a quadruple-zeta one, in the DFT code (5 atoms): 9 s on 4 vCPUs (AMD EPYC).", "CCSD(T) in a triple-zeta basis, and MP2 in a quadruple-zeta one, in the DFT code (8 atoms): 6 s on 8 vCPUs (AMD EPYC).", "search for the saddle point, with the learned potential OrbMol-v2 (13 atoms): 82 s on 4 vCPUs (AMD EPYC).", "PBE0-D3(BJ) saddle search and vibrations, in the DFT code (13 atoms): 108 s on 4 vCPUs (AMD EPYC)."]}